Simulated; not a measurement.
{"formula": "TiCoB", "space_group": "Pnma", "property": "Bader charges", "method": {"name": "r²SCAN, with Bader's analysis of the density", "program": "our DFT code", "known_error": "In our tests on over 100 crystals, our DFT code's and VASP's mean charges of an element differed by 0.01 e in the median, and by about 0.3 e at most, in perchlorates, where our DFT code's match a calculation with all the electrons."}, "notes": ["A Bader charge is not an oxidation state: in a salt it's usually smaller, and in an alloy it also counts how the atoms share the space.", "Our own script averages the atoms' charges, and gives any maximum of the density on a bond between two like atoms of a non-metal or metalloid to those atoms.", "Electrons between the atoms, as in an electride, count as an atom's unless the density has a maximum there.", "The remaining notes are on the crystal's structure and ground state.", "r²SCAN puts the magnetic metals Cr, Fe and Co too low in energy beside many of their compounds, so one that has been made can seem unstable, most of all where that element is among its competing phases."], "caution": "The crystal's structure or ground state is in some doubt; see the notes after the results.", "structure": {"cell": {"a": 5.637, "b": 3.289, "c": 6.613}, "sites": [["Ti", "4c", 0.0267, 0.25, 0.184], ["Co", "4c", 0.153, 0.25, 0.5622], ["B", "4c", 0.2815, 0.25, 0.8802]], "relaxed_in": "r²SCAN", "starting_structure": "a calculated one from the Open Quantum Materials Database"}, "values": {"mean_charges_e": {"Ti": 1.51, "Co": -0.49, "B": -1.01}, "mean_basin_volumes_Å3": {"Ti": 8.8, "Co": 11.7, "B": 10.1}}, "ground_state": {"method": "r²SCAN", "program": "our DFT code", "energy_above_hull_meV_per_atom": 77, "magnetic_order": "none"}, "notes_on_the_results": {"notes": ["The remaining notes are on the crystal's structure and ground state.", "Another structure of this formula, one from OQMD in space group P-62m, lies 60 meV per atom below the crystal."]}, "run_times": {"this_property": ["Our DFT code, r²SCAN single point with Bader charges (12 atoms, 720 k-points): 65 s on 4 vCPUs (Intel Xeon)."]}}